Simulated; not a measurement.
{"formula": "Rb2SeBr2Cl4", "space_group": "I4/mmm", "property": "band gap", "method": {"name": "HSE06, without phonons or spin–orbit coupling, but for the values that name the coupling", "program": "dft", "known_error": "In our tests on 150 semiconductors to which it gave 1 to 4 eV, HSE06 missed the measured gap by 0.3 eV on average, and was up to about 1 eV too narrow in ionic ones."}, "notes": ["Coordinates of k are in the reciprocal axes of the conventional cell."], "values": {"band_gap_eV": 2.58, "gap_type": "indirect", "valence_top_at": "zone-boundary point k = (0, 0, 1)", "conduction_bottom_at": "zone-boundary point k = (0.5, 0, 0.5)", "least_direct_gap_eV": 3.06, "least_direct_gap_at": "zone-boundary point k = (0.5, 0, 0.5)", "band_gap_with_spin_orbit_eV": 2.55}, "structure": {"cell": {"a": 7.175, "c": 10.055}, "sites": [["Rb", "4d", 0, 0.5, 0.25], ["Se", "2a", 0, 0, 0], ["Br", "4e", 0, 0, 0.2558], ["Cl", "8h", 0.2381, 0.2381, 0]], "relaxed_in": "r²SCAN+rVV10", "starting_structure": "a calculated one from the Alexandria database"}, "ground_state": {"method": "r²SCAN+rVV10", "program": "dft", "energy_above_hull_meV_per_atom": 4, "band_gap_eV": 2.1, "magnetic_order": "none"}, "notes_on_the_results": {"notes": ["The gap with spin–orbit coupling is HSE06's, less the 0.03 eV that the coupling takes from the gap in r²SCAN on this structure."]}, "run_times": {"this_property": ["HSE06 single point with band energies (9 atoms, 75 k-points, bands at 5 k-points): 15 s on 16 vCPUs (AMD EPYC).", "r²SCAN single point, 2 runs (9 atoms): 6 s (75 k-points) and 8 s (144 k-points) on 4 vCPUs (AMD EPYC).", "r²SCAN single point with band energies, 2 runs (9 atoms, 75 k-points): 8 s (bands at 18 k-points) and 9 s (bands at 38 k-points) on 4 vCPUs (AMD EPYC).", "r²SCAN+SOC single point with band energies (9 atoms, 75 k-points, with a search for the band edges over many further k-points): 8 s on 16 vCPUs (AMD EPYC).", "Together these used 8.2 vCPU-minutes.", "Of these, the runs added for a study of the band edges with spin–orbit coupling (methods run: r²SCAN, r²SCAN+SOC) used 4.2 vCPU-minutes.", "A calculation may also rest on runs that weren't added for it."]}}